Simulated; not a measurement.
{"formula": "AgCuSb2Se4", "space_group": "C2", "property": "electric field gradients and quadrupole couplings", "method": {"name": "r²SCAN+rVV10", "program": "dft", "known_error": "These runs use's own PAW data, which differ from the ground state's."}, "notes": ["The gradients are for atoms at rest. Vzz is the tensor's principal value of largest size. A coupling is the size of eQVzz/h, for the isotope's tabulated quadrupole moment Q (Stone, IAEA, INDC(NDS)-0833, 2021). A site's number counts its element's sites in the structure's order.", "Spin–orbit coupling is left out, which can move the gradients at and beside Sb. In our tests it moved some heavy elements' by next to nothing, and Bi's in Bi₂Se₃ by over half.", "The remaining notes are on the crystal's structure and ground state.", "r²SCAN+rVV10 puts Cu's and Ag's filled d levels too high, so such a compound's gap is typically 0.6 to 1.1 eV too narrow, and can close."], "caution": "Some of these results are doubtful; see the notes after them.", "values": {"sites": {"Ag": {"Vzz_1e21_V_per_m2": -7.79, "asymmetry": 0.89}, "Cu": {"Vzz_1e21_V_per_m2": 3.04, "asymmetry": 0.48, "Vzz_axis": "along b", "isotope": "63Cu", "quadrupole_coupling_size_MHz": 16.2, "highest_NQR_line_MHz": 8.4}, "Sb": {"Vzz_1e21_V_per_m2": -13.0, "asymmetry": 0.62, "isotope": "121Sb", "quadrupole_coupling_size_MHz": 171, "highest_NQR_line_MHz": 48.2}, "Se1": {"Vzz_1e21_V_per_m2": -17.9, "asymmetry": 0.39}, "Se2": {"Vzz_1e21_V_per_m2": 18.8, "asymmetry": 0.42}}}, "structure": {"cell": {"a": 13.141, "b": 4.528, "c": 6.884, "beta": 106.73}, "sites": [["Ag", "2a", 0, 0, 0], ["Cu", "2b", 0, 0.4859, 0.5], ["Sb", "4c", 0.2495, 0.867, 0.7446], ["Se", "4c", 0.1197, 0.7559, 0.3542], ["Se", "4c", 0.119, 0.2735, 0.8095]], "relaxed_in": "r²SCAN+rVV10", "starting_structure": "a calculated one from the Alexandria database"}, "ground_state": {"method": "r²SCAN+rVV10", "program": "dft", "energy_above_hull_meV_per_atom": 45, "magnetic_order": "none"}, "notes_on_the_results": {"notes": ["By Löwdin's projections in the DFT code, Cu's d orbitals hold 9.81 electrons, and dxy + dx²−y² − (dxz + dyz)/2 − dz² is −0.02, with z along the axis of Vzz. These counts move charge from anions to cations, so they compare only between sites with like neighbours, and to about 0.03 electron. A positive imbalance makes Vzz more positive, but uneven p orbitals, which aren't counted, often outweigh it.", "At Ag, Sb, Se1 and Se2, a coarser mesh of k-points may change the gradient by up to a quarter, or by 0.04 × 10²¹ V/m² where it is small.", "Where the asymmetry is near 1, Vzz's sign and axis say little."]}, "run_times": {"this_property": ["r²SCAN+rVV10 single point with electric field gradients (8 atoms, 2,304 k-points): 1.9 min on 16 vCPUs (Intel Xeon).", "r²SCAN+rVV10 single point with electric field gradients on a coarser k-mesh as a check (8 atoms, 1,024 k-points): 2.4 min on 4 vCPUs (Intel Xeon).", "r²SCAN+rVV10 single point (8 atoms, 225 k-points): 99 s on 4 vCPUs (AMD EPYC).", "Together these used 46 vCPU-minutes."]}}